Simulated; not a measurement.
{"formula": "Sr4Fe3MoO12", "space_group": "P4/mmm", "property": "magnetic ground state among collinear orders", "method": {"name": "r²SCAN+U (U = 2.5 eV on Fe and 2.7 eV on Mo)", "program": "dft", "known_error": "On oxides and halides with a U in our tests, it told rightly whether a magnet has a net moment or is an antiferromagnet in 158 of 184, missed measured ordered moments by 0.3 μB on average, and gave an order to 10 of 11 that really have none. Its competing phases and elements may have used one too. Put on one zero, their energies agreed within 0.13 meV per atom in nine of ten, but about one magnetic run in fifty ended in another state."}, "notes": ["The moments are spins alone, and a site's is that within a sphere whose radius is about 0.4 of its atom's shortest bond.", "A label such as Fe1 counts that element's sites, in the structure's order.", "In our tests on oxides, the gap in r²SCAN with a U missed measured ones by 0.5 eV on average, and was about as often too wide as too narrow."], "caution": "Some of these results are doubtful; see the notes after them.", "structure": {"cell": {"a": 5.517, "c": 7.929}, "sites": [["Sr", "4i", 0, 0.5, 0.236], ["Fe", "1a", 0, 0, 0], ["Fe", "1b", 0, 0, 0.5], ["Fe", "1c", 0.5, 0.5, 0], ["Mo", "1d", 0.5, 0.5, 0.5], ["O", "2g", 0, 0, 0.2476], ["O", "2h", 0.5, 0.5, 0.2606], ["O", "4j", 0.2577, 0.2577, 0], ["O", "4k", 0.2565, 0.2565, 0.5]], "relaxed_in": "r²SCAN+U (U = 2.5 eV on Fe and 2.7 eV on Mo)", "starting_structure": "a calculated one from the Materials Project"}, "values": {"magnetic_order": "ferrimagnetic", "kind_of_order_is_decided_in_this_method": true, "net_moment_μB_per_formula_unit": 4.0, "magnetisation_T": 0.19, "site_moments_μB": {"Fe1": 3.82, "Fe2": -3.98, "Fe3": 3.55, "O2": 0.08, "O3": 0.11, "O4": -0.08}, "list_of_orders": [{"order": "the ground state's order (spins opposed in none of the Fe1–Fe3 pairs at 3.91 Å, all of the Fe1–Fe2 pairs at 3.96 Å and none of the Fe1–Fe1 pairs at 5.53 Å)", "energy_meV_per_magnetic_atom": -37}, {"order": "spins opposed in half of the Fe1–Fe3 pairs at 3.91 Å, all of the Fe1–Fe2 pairs at 3.96 Å and half of the Fe1–Fe1 pairs at 5.53 Å", "energy_meV_per_magnetic_atom": -27}, {"order": "spins opposed in none of the Fe1–Fe3 pairs at 3.91 Å, half of the Fe1–Fe2 pairs at 3.96 Å and none of the Fe1–Fe1 pairs at 5.53 Å", "energy_meV_per_magnetic_atom": -25}, {"order": "parallel spins", "energy_meV_per_magnetic_atom": 0}, {"order": "spins opposed in all of the Fe1–Fe3 pairs at 3.91 Å, all of the Fe1–Fe2 pairs at 3.96 Å and none of the Fe1–Fe1 pairs at 5.53 Å", "energy_meV_per_magnetic_atom": 60}]}, "ground_state": {"method": "r²SCAN+U", "program": "dft", "energy_above_hull_meV_per_atom": 8}, "notes_on_the_results": {"notes": ["By their coarse meshes of k-points, the list's energies can be several meV off.", "Spins are parallel out to 3.90 Å, and opposed in all of the Fe1–Fe2 pairs at 3.96 Å and in none of the Fe1–Fe1 pairs at 5.52 Å. The pairs that O bridges at over 140° are Fe–O–Fe at 3.90 Å (180°), all parallel; and Fe–O–Fe at 3.96 Å (180°), all opposed.", "This is the lowest state found from 13 collinear starts. The list's distances and energies, per Fe, are from rougher runs with fewer k-points, on the structure relaxed from parallel spins. With the two compared states relaxed and with the full k-points, this state lies 43 meV per Fe below parallel spins. The list leaves out further states, from −19.8 up. In the list, the states at 0 and +60 are metals.", "The electrons with a U may settle in several states, and this is the lowest that a search found in this cell."]}}